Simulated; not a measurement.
{"formula": "K2B12F12·2H2O", "space_group": "P2_1/c", "property": "band gap", "method": {"name": "HSE06, without phonons or spin–orbit coupling, but for the values that name the coupling", "program": "dft", "known_error": "In our tests on 150 semiconductors to which it gave 1 to 4 eV, HSE06 missed the measured gap by 0.3 eV on average, and was up to about 1 eV too narrow in ionic ones."}, "notes": ["Coordinates of k are in the reciprocal axes of the conventional cell."], "values": {"band_gap_eV": 4.0, "gap_type": "indirect, but nearly direct", "valence_top_at": "zone-boundary point k = (0.5, 0, 0)", "conduction_bottom_at": "Γ", "least_direct_gap_eV": 4.02, "least_direct_gap_at": "Γ", "band_gap_with_spin_orbit_eV": 4.0}, "structure": {"cell": {"a": 7.309, "b": 11.26, "c": 9.195, "beta": 103.33}, "sites": [["K", "4e", 0.1254, 0.157, 0.438], ["H", "4e", 0.1939, 0.6188, 0.8494], ["H", "4e", 0.295, 0.6051, 1.0123], ["B", "4e", 0.2932, 0.0564, 0.0214], ["B", "4e", 0.3009, 0.5599, 0.3902], ["B", "4e", 0.3667, 0.5889, 0.5882], ["B", "4e", 0.3799, 0.0861, 0.8586], ["B", "4e", 0.489, 0.0398, 0.1768], ["B", "4e", 0.4976, 0.1474, 0.0342], ["O", "4e", 0.1762, 0.5884, 0.9436], ["F", "4e", 0.1288, 0.1101, 0.0364], ["F", "4e", 0.1428, 0.6072, 0.2966], ["F", "4e", 0.2591, 0.6605, 0.6578], ["F", "4e", 0.2703, 0.1581, 0.7499], ["F", "4e", 0.4789, 0.0748, 0.3192], ["F", "4e", 0.4875, 0.232, 0.5587]], "relaxed_in": "r²SCAN", "starting_structure": "a measured one from the Crystallography Open Database"}, "ground_state": {"method": "r²SCAN", "program": "dft", "energy_above_hull_meV_per_atom": 214, "band_gap_eV": 3.06, "magnetic_order": "none"}, "notes_on_the_results": {"notes": ["Spin–orbit coupling doesn't change the gap in r²SCAN on this structure, and so is taken not to change HSE06's."]}, "run_times": {"this_property": ["HSE06 single point with band energies (64 atoms, 8 k-points, bands at 4 k-points): 43 s on 32 vCPUs (Intel Xeon).", "r²SCAN+SOC single point with band energies (64 atoms, 12 k-points, with a search for the band edges over many further k-points): 58 s on 16 vCPUs (Intel Xeon).", "Together these used 38 vCPU-minutes.", "Of these, the runs added for a study of the band edges with spin–orbit coupling (methods run: r²SCAN+SOC) used 15 vCPU-minutes.", "A calculation may also rest on runs that weren't added for it."]}}